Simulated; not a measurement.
{"formula": "MgMn3O7", "space_group": "R-3", "property": "phonon spectrum", "method": {"name": "harmonic phonons by finite displacements in r²SCAN+U", "program": "The DFT code for the forces and phonopy 4.13 for the interpolation, with our own scripts for the force constants and sums", "known_error": "In our tests of r²SCAN on magnetic insulators, mostly with a U, the highest optical frequency at Γ, without any longitudinal shift, was typically 1% from the measured one and at worst 35% (17 crystals), and the entropy, which lacks the spins' part, up to 22% too low (4)."}, "notes": ["The force constants are from frozen waves at 4 distinct wavevectors, on a superlattice that is at least 13 Å across.", "The LO–TO splitting is from Born charges and ε∞ found by perturbation theory with PBEsol+U, on the crystal as relaxed in PBEsol+U, with a U of 3.9 eV on Mn, so the longitudinal modes and the highest frequency are less sure than the rest.", "The optical frequencies at Γ are without the shift of the longitudinal modes.", "The sums over the modes are given whether or not the crystal survives to each temperature, and leave out anharmonicity, thermal expansion and the spins' part.", "An instability between the calculated wavevectors could be missed, as could a weak one to a uniform strain.", "The Debye temperature is that of a Debye spectrum with the same mean frequency, and can lie far from the usual one, which rests on the sound waves.", "The dispersion's lines are in the reciprocal axes of the conventional cell, and run from Γ up to the wave that doubles the primitive cell. A point with * is interpolated, which is least sure for the lowest branches, and can make a real mode imaginary. At ζ = 0 the longitudinal modes have their shift for that direction.", "Wavevectors q are in the reciprocal axes of the conventional cell.", "The remaining notes are on the crystal's structure and ground state.", "In our tests on oxides, the gap in r²SCAN with a U missed measured ones by 0.5 eV on average, and was about as often too wide as too narrow.", "r²SCAN+U can choose the wrong magnetic order, or give one to a crystal that really has none."], "values": {"has_imaginary_modes": false, "highest_frequency_cm-1": 735, "optical_frequencies_at_gamma_cm-1": [162, 162, 194, 196, 196, 198, 198, 225, 251, 251, 274, 274, 275, 275, 302, 351, 352, 352, 379, 379, 396, 396, 405, 410, 410, 429, 444, 452, 452, 459, 474, 474, 476, 487, 487, 506, 506, 508, 508, 510, 519, 525, 530, 530, 553, 553, 570, 577, 577, 614, 614, 614, 616, 631, 646, 646, 661, 672, 672, 673, 673, 687, 712], "highest_longitudinal_frequency_at_gamma_cm-1": 733, "frequencies_at_zone_boundary_cm-1": {"q = (0, 0, 3/2)": [28, 28, 116, 163, 163, 196, 198, 198, 207, 207, 249, 249, 259, 273, 278, 278, 282, 317, 353, 353, 355, 360, 360, 398, 405, 405, 409, 409, 413, 417, 454, 454, 456, 476, 476, 481, 487, 487, 500, 500, 509, 509, 510, 521, 522, 524, 524, 541, 541, 558, 574, 574, 606, 624, 633, 633, 645, 645, 657, 673, 677, 677, 678, 678, 732, 735], "q = (1/2, 0, 1/2)": [81, 86, 119, 143, 145, 171, 192, 203, 210, 227, 232, 233, 235, 253, 257, 283, 293, 306, 337, 352, 364, 364, 379, 383, 394, 404, 410, 420, 436, 444, 445, 458, 466, 468, 478, 487, 487, 501, 503, 505, 508, 512, 518, 520, 530, 530, 541, 553, 567, 576, 597, 599, 602, 610, 622, 631, 636, 643, 649, 665, 668, 678, 693, 697, 714, 726], "q = (0, 1/2, 1)": [86, 109, 120, 144, 153, 180, 191, 202, 209, 226, 228, 232, 236, 251, 257, 285, 308, 326, 337, 348, 355, 355, 369, 387, 393, 395, 409, 411, 436, 442, 445, 459, 466, 469, 479, 487, 490, 500, 501, 504, 509, 509, 520, 523, 526, 528, 537, 552, 561, 568, 593, 597, 609, 612, 618, 623, 639, 641, 658, 665, 673, 680, 696, 696, 721, 726]}, "dispersion_cm-1": {"(ζ, 0, 0)": {"ζ = 0": [0, 0, 0, 162, 162, 194, 197, 197, 198, 198, 225, 251, 251, 274, 274, 275, 275, 302, 351, 352, 352, 379, 379, 396, 402, 405, 410, 410, 429, 444, 452, 459, 474, 474, 476, 476, 487, 501, 506, 506, 508, 510, 519, 525, 530, 530, 544, 553, 570, 577, 577, 613, 614, 615, 616, 631, 644, 646, 646, 661, 672, 673, 673, 687, 712, 712], "ζ = 3/4*": [75, 90, 114, 137, 151, 173, 182, 202, 218, 222, 223, 241, 254, 263, 285, 289, 295, 306, 340, 342, 352, 366, 372, 383, 393, 402, 412, 418, 426, 438, 447, 457, 463, 477, 481, 484, 485, 495, 498, 502, 506, 515, 522, 522, 527, 529, 539, 546, 559, 574, 578, 582, 602, 618, 622, 624, 645, 647, 653, 660, 672, 680, 681, 697, 724, 727], "ζ = 3/2": [86, 109, 120, 144, 153, 180, 191, 202, 209, 226, 228, 232, 236, 251, 257, 285, 308, 326, 337, 348, 355, 355, 369, 387, 393, 395, 409, 411, 436, 442, 445, 459, 466, 469, 479, 487, 490, 500, 501, 504, 509, 509, 520, 523, 526, 528, 537, 552, 561, 568, 593, 597, 609, 612, 618, 623, 639, 641, 658, 665, 673, 680, 696, 696, 721, 726]}, "(ζ, ζ, 0)": {"ζ = 0": [0, 0, 0, 162, 162, 194, 197, 197, 198, 198, 225, 251, 251, 274, 274, 275, 275, 302, 351, 352, 352, 379, 379, 396, 402, 405, 410, 410, 429, 444, 452, 459, 474, 474, 476, 476, 487, 501, 506, 506, 508, 510, 519, 525, 530, 530, 544, 553, 570, 577, 577, 613, 614, 615, 616, 631, 644, 646, 646, 661, 672, 673, 673, 687, 712, 712], "ζ = 1/3*": [94, 98, 116, 142, 144, 167, 202, 207, 213, 217, 236, 245, 252, 258, 260, 274, 276, 284, 339, 350, 362, 372, 379, 385, 391, 397, 408, 433, 436, 442, 450, 460, 465, 469, 480, 486, 487, 496, 503, 504, 511, 514, 517, 520, 523, 524, 543, 551, 552, 584, 595, 602, 605, 609, 620, 631, 636, 644, 651, 664, 671, 675, 695, 704, 718, 723], "ζ = 1/2": [86, 109, 120, 144, 153, 180, 191, 202, 209, 226, 228, 232, 236, 251, 257, 285, 308, 326, 337, 348, 355, 355, 369, 387, 393, 395, 409, 411, 436, 442, 445, 459, 466, 469, 479, 487, 490, 500, 501, 504, 509, 509, 520, 523, 526, 528, 537, 552, 561, 568, 593, 597, 609, 612, 618, 623, 639, 641, 658, 665, 673, 680, 696, 696, 721, 726]}, "(0, 0, ζ)": {"ζ = 0": [0, 0, 0, 162, 162, 194, 197, 197, 198, 198, 240, 251, 251, 274, 274, 275, 279, 302, 352, 352, 365, 379, 379, 396, 396, 405, 410, 410, 435, 444, 452, 452, 459, 474, 474, 476, 487, 487, 506, 506, 508, 508, 510, 520, 525, 530, 530, 553, 553, 570, 577, 577, 614, 614, 615, 622, 631, 646, 646, 665, 672, 672, 673, 673, 712, 733], "ζ = 3/4*": [30, 30, 80, 162, 162, 192, 193, 193, 207, 207, 250, 251, 251, 272, 275, 275, 284, 299, 352, 352, 368, 368, 373, 395, 399, 399, 411, 411, 417, 439, 452, 452, 455, 474, 474, 479, 488, 488, 503, 503, 508, 509, 509, 523, 526, 528, 528, 547, 547, 563, 576, 576, 610, 621, 621, 622, 644, 650, 650, 670, 672, 672, 677, 677, 723, 734], "ζ = 3/2": [28, 28, 116, 163, 163, 196, 198, 198, 207, 207, 249, 249, 259, 273, 278, 278, 282, 317, 353, 353, 355, 360, 360, 398, 405, 405, 409, 409, 413, 417, 454, 454, 456, 476, 476, 481, 487, 487, 500, 500, 509, 509, 510, 521, 522, 524, 524, 541, 541, 558, 574, 574, 606, 624, 633, 633, 645, 645, 657, 673, 677, 677, 678, 678, 732, 735]}}, "density_of_states": {"bin_width_cm-1": 40, "percent_of_modes": [0, 1, 3, 3, 4, 6, 6, 4, 4, 7, 6, 8, 12, 9, 5, 7, 8, 4, 2]}, "mean_frequency_cm-1": 438, "mean_frequency_by_element_cm-1": {"Mg": 324, "Mn": 346, "O": 494}, "debye_temperature_of_the_mean_frequency_K": 841, "widest_gap_cm-1": 0, "zero_point_energy_meV_per_atom": 81.5, "vibrational_free_energy_meV_per_atom": {"50 K": 81, "100 K": 81, "200 K": 76, "298 K": 65, "600 K": -2, "1000 K": -143}, "vibrational_entropy_J_per_K_mol_atoms": {"50 K": 0.5, "100 K": 2.3, "200 K": 7.7, "298 K": 13.6, "600 K": 27.8, "1000 K": 39.7}, "isochoric_heat_capacity_J_per_K_mol_atoms": {"50 K": 1.2, "100 K": 4.4, "200 K": 12.1, "298 K": 17.2, "600 K": 22.5, "1000 K": 24.0}, "isochoric_specific_heat_at_298_K_J_per_g_K": 0.627, "mean_on_site_force_constant_N_per_m": {"Mg": 173, "Mn": 484, "O": 252}, "rms_displacement_along_one_axis_at_298_K_Å": {"Mg": 0.083, "Mn": 0.067, "O": 0.079}, "rms_displacement_along_one_axis_at_0_K_Å": {"Mg": 0.051, "Mn": 0.036, "O": 0.052}, "rms_displacement_by_axis_at_298_K_Å": {"Mg": {"c": 0.083, "perpendicular to c": 0.083}, "Mn": {"c": 0.085, "perpendicular to c": 0.056}, "O": {"c": 0.091, "perpendicular to c": 0.072}}}, "structure": {"cell": {"a": 7.538, "c": 14.556}, "sites": [["Mg", "6c", 0, 0, 0.1299], ["Mn", "18f", 0.0502, 0.2449, 0.6649], ["O", "6c", 0, 0, 0.2664], ["O", "18f", 0.045, 0.2391, 0.3996], ["O", "18f", 0.0537, 0.258, 0.9291]], "relaxed_in": "r²SCAN+U (U = 1.7 eV on Mn)", "starting_structure": "a guess, made by putting other elements into another crystal's structure, and relaxing or resizing it with learned potentials"}, "ground_state": {"method": "r²SCAN+U", "program": "dft", "energy_above_hull_meV_per_atom": 33, "magnetic_order": "ferromagnetic"}, "notes_on_the_results": {"notes": ["The zone's boundary is listed only where a wave doubles the cell. The softest mode there has 55% of its kinetic energy on Mn and 37% on O, and moves the atoms mostly perpendicular to c.", "The spectrum has no gap wider than 6 cm⁻¹.", "The forces are those of its calculated ferromagnetic order at 0 K."]}, "run_times": {"this_property": ["r²SCAN+U single point, 100 runs (spin-polarised): from 15 s (22 atoms, 128 k-points) to 2.0 min (44 atoms, 64 k-points) on 16 vCPUs (AMD EPYC), summing to 2.1 h.", "PBEsol+U single point (22 atoms, 50 k-points, spin-polarised): 11 s on 4 vCPUs (AMD EPYC).", "PBEsol+U single point (22 atoms, 162 k-points, spin-polarised): 10 s on 16 vCPUs (AMD EPYC).", "PBEsol+U relaxation (22 atoms, 50 k-points, spin-polarised, 5 steps): 9 s on 16 vCPUs (AMD EPYC).", "PBEsol+U single point with band energies, 3 runs (22 atoms, 162 k-points, spin-polarised): from 14 s (bands at 30 k-points) to 21 s (bands at 83 k-points) on 16 vCPUs (AMD EPYC), summing to 54 s.", "PBEsol+U DFPT permittivity and Born charges with their ground state (22 atoms, 4×4×4 k-mesh, further k-points of its own for the field's response, spin-polarised): 40 s on 16 vCPUs (AMD EPYC).", "phonopy, phonon spectrum and thermal properties from given force constants (22 atoms): 6 s on 4 vCPUs (AMD EPYC).", "phonopy, phonon density of states from given force constants (22 atoms): 4 s on 4 vCPUs (AMD EPYC).", "phonopy, phonon dispersion from given force constants (22 atoms): 2 s on 4 vCPUs (AMD EPYC).", "Together these used 34 vCPU-hours."]}}